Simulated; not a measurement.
{"property": "how strain changes a point defect's energies", "host": "B20 CoSi", "formula": "CoSi", "defect": "P on a site of Co", "symbol": "P_Co", "method": "Plane-wave PAW DFT, in a supercell of 128 sites with 4×4×4 k-points, Methfessel–Paxton smearing of 0.2 eV and the defect's own symmetry, at 0 K and without vibrations, dispersion or spin–orbit coupling. It started on that site and was rattled and relaxed, and no other site was searched. PBEsol relaxed the atoms to 0.005 eV/Å without strain, and to 0.01 at each strain of the series. r²SCAN and RPBE each moved the atoms again, without strain. Each method has its own lattice and elastic constants, and its cutoff's middle is 390 eV in PBEsol, 570 eV in r²SCAN and 390 eV in RPBE. Each relaxed cell was searched for lower electronic states of that symmetry. A strained one starts from the unstrained structure and magnetic order, so another form may come lower under strain. Dipoles come from the stress less the perfect supercell's, averaged over the defect's own symmetry.", "known_error": "On about 4×4×4 k-points the main method (PBEsol, or RPBE in Fe, Co and Ni) missed 63 measured volumes of solutes and vacancies in elemental metals by just over 25% of their mean size on average, with every clear sign right, which narrowly fails a mark that was set beforehand. It was worst in iron and for both vacancies that were checked, whose contractions came out about twice the measured ones. No compound was checked. The series' departures from straight lines depend on the k-mesh, and are unsure.", "definitions": "Strain and stress are positive in tension. The conventional cell's a lies along x and its b in the plane of x and y, and tensors are listed as xx, yy, zz, yz, xz and xy. The elastic dipole is minus the formation energy's slope in the strain, with the atoms' chemical potentials fixed. The relaxation volume is that energy's slope in the pressure, where 1 Å³ is 6.24 meV/GPa. It's the crystal's change of volume at a fixed number of sites. An atom's listed neighbours are only its nearest, and may leave out bonds that are over about a tenth longer. Under biaxial strain the crystal is a film on the named plane with a free face, and under uniaxial stress a bar along the named direction with free sides, both by linear elasticity. Slopes are for the printed orientation under each equivalent plane or direction. The series takes at each sign the one that lowers the energy most, as if the defect could turn.", "notes": [], "host_crystal": {"space_group": "P2_13", "a_b_c_Å": {"PBEsol": [4.385, 4.385, 4.385], "r²SCAN": [4.382, 4.382, 4.382], "RPBE": [4.458, 4.458, 4.458]}, "volume_per_atom_Å3": {"PBEsol": 10.54, "r²SCAN": 10.52, "RPBE": 11.08}, "bulk_modulus_GPa": {"PBEsol": 241, "r²SCAN": 246, "RPBE": 208}, "elastic_constants_in_PBEsol_GPa": {"C11": 406, "C12": 159, "C44": 131}}, "structure_in_PBEsol": {"point_group_within_0.04_Å": "1", "in_words": "One P has 3 Si at 2.26 to 2.42 Å and 3 Co at 2.35 to 2.41 Å, and lies 0.42 Å from a site of Co, which in the perfect crystal has 7 neighbours at a mean 2.35 Å. The host's other largest moves are Si by 0.30 Å.", "nearest_atoms_Å": ["P 0.00 0.00 0.00", "Si 0.09 0.65 -2.16", "Co 2.06 0.59 -0.96", "Co -2.08 0.56 -0.98", "Si 0.96 2.16 0.28", "Si -1.36 -1.73 -1.02", "Co -1.20 1.76 1.14"]}, "Bader_charges_and_volumes_in_PBEsol": "P -0.83 e and 13.8 Å³; the perfect host's Co -0.54 e and 11.1 Å³; the perfect host's Si +0.54 e and 10.0 Å³", "elastic_dipole_eV": {"PBEsol": [6.9, 14.3, 12.5, -4.3, 0.3, 3.7], "r²SCAN": [7.0, 15.3, 13.2, -5.1, 0.4, 3.9], "RPBE": [6.6, 13.4, 11.4, -3.6, 0.1, 3.1]}, "relaxation_volume_Å3": {"PBEsol": 7.4, "r²SCAN": 7.7, "RPBE": 8.1}, "slopes_of_the_formation_energy": {"meV_per_%_of_biaxial_strain": {"(0 0 1)": {"PBEsol": -114, "r²SCAN": -122, "RPBE": -109}, "(0 1 0)": {"PBEsol": -82, "r²SCAN": -84, "RPBE": -74}, "(1 0 0)": {"PBEsol": -213, "r²SCAN": -232, "RPBE": -196}}, "meV_per_%_of_strain_under_uniaxial_stress": {"[1 0 0]": {"PBEsol": 6, "r²SCAN": 9, "RPBE": 5}, "[0 0 1]": {"PBEsol": -65, "r²SCAN": -70, "RPBE": -57}, "[0 1 0]": {"PBEsol": -88, "r²SCAN": -97, "RPBE": -83}}}, "agreement_of_the_methods": "Each of the defect's volumes and slopes has 3 methods. Of the 7 that aren't close to zero, they agree on every sign, and their range is a median 15% of the largest size.", "series_in_PBEsol": {"hydrostatic_pressure": {"volume_change_%": [-1.5, 0.0, 1.5], "pressure_GPa": [3.76, 0.0, -3.48], "defect": {"change_in_formation_energy_meV": [169, 0, -168], "mean_distance_from_P_to_its_3_nearest_Si_Å": [2.341, 2.352, 2.363]}}, "biaxial_strain_on_(0 0 1)_unless_another_is_named": {"strain_%": [-2.0, -1.0, 0.0, 1.0, 2.0], "stress_GPa": [-9.63, -4.6, 0.0, 4.21, 8.05], "volume_change_per_unit_strain": 1.22, "defect": {"plane": ["(0 1 0)", "(0 1 0)", null, "(1 0 0)", "(1 0 0)"], "change_in_formation_energy_meV": [132, 74, 0, -217, -438], "mean_distance_from_P_to_its_3_nearest_Si_Å": [2.344, 2.348, 2.352, 2.364, 2.376]}}, "uniaxial_stress_along_[1 0 0]_unless_another_is_named": {"strain_%": [-1.0, 0.0, 1.0], "stress_GPa": [-3.31, 0.0, 3.02], "volume_change_per_unit_strain": 0.44, "defect": {"direction": ["[1 0 0]", null, "[0 1 0]"], "change_in_formation_energy_meV": [-10, 0, -91], "mean_distance_from_P_to_its_3_nearest_Si_Å": [2.35, 2.352, 2.359]}}}, "run_times": ["PBEsol relaxation, in the DFT code (128 atoms): 141 s on 32 vCPUs (Intel Xeon).", "PBEsol relaxation and search for lower states of the perfect supercell, in the DFT code (128 atoms): 75 s on 32 vCPUs (AMD EPYC).", "PBEsol relaxation and search for lower states, in the DFT code (128 atoms): 424 s on 32 vCPUs (AMD EPYC).", "PBEsol relaxations and searches for lower states under strain of the perfect supercell, in the DFT code, 5 runs (128 atoms): 165 to 1,164 s each on 32 vCPUs (AMD EPYC, Intel Xeon).", "PBEsol relaxations and searches for lower states under strain, in the DFT code, 3 runs (128 atoms): 958 to 2,054 s each on 32 vCPUs (AMD EPYC, Intel Xeon).", "r²SCAN relaxation and search for lower states of the perfect supercell, in the DFT code (128 atoms): 139 s on 32 vCPUs (AMD EPYC).", "r²SCAN relaxation and search for lower states, in the DFT code (128 atoms): 2,206 s on 32 vCPUs (AMD EPYC 9755).", "RPBE relaxation and search for lower states of the perfect supercell, in the DFT code (128 atoms): 73 s on 32 vCPUs (AMD EPYC).", "RPBE relaxation and search for lower states, in the DFT code (128 atoms): 447 s on 32 vCPUs (AMD EPYC)."]}